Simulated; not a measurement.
{"step": "MoOCl* → MoO* + Cl*", "face": "tetragonal MoSi₂(112)", "about": "Part of a network of reactions for the thermal atomic layer deposition of MoSi2 on itself. The slab was cut from the crystal at rev-vdW-DF2's lattice (a = 3.215, c = 7.867 Å), and is 8.3 Å thick, with its lowest 57% of atoms held and Si outermost. In rev-vdW-DF2 it had the lowest surface energy of 19 endings of 9 low-index faces that aren't polar, each in its smallest cell, at chemical potentials midway between those of the film's equilibria with its two neighbouring solids. In rev-vdW-DF2's tests of this slab with Cl, CO and an adatom, a finer k-mesh than the energies' moved an energy of adsorption by up to 0.02 eV (1.8%), a wider cell (where the site was the same) by 0.03 eV (2.3%), and more held layers by 0.09 eV (7.4%), where the percentages are of those energies' mean size. Its outer atoms shift off their symmetric places, in patterns that lie within 0.02 eV a cell of one another. The film is taken to be this form of the crystal, though it may grow in another, or be amorphous.", "method": "Plane-wave PAW DFT in our DFT code. rev-vdW-DF2 made the structures and vibrations, from starts that learned potentials proposed, and r²SCAN+rVV10, optB88-vdW and RPBE are single points on those structures. optB88-vdW is close kin to rev-vdW-DF2, so their agreement shows little, and RPBE has no dispersion, so it binds large fragments too weakly. A star marks what is adsorbed. Each fragment is alone in its cell on a clean face, where a film that grows is crowded and rough. Energies are electronic, with no zero-point energy unless they say so. The slab is Mo24Si60, with its lowest 48 atoms held, in a cell of 1.24 nm² by 25 Å, with a dipole correction. Its k-mesh is 2×2 shifted for structures and 3×3 for energies, which are extrapolated from a Gaussian smearing of 0.2 eV. Each energy had a search for lower electronic states. rev-vdW-DF2's also tested for a magnet, and the other methods have spin only where it found one. Wavenumbers are with the slab held still, so by the reduced mass the stretch of a bond to one of its atoms is too low, by up to about half where that atom is much the lighter. Reactants and products are each at their lowest found, and apart, from runs that aren't among those timed here. Atoms count as bonded within 1.22 times the sum of their covalent radii plus 0.1 Å, and hollows of different stacking aren't told apart.", "search": "The learned potential PET-MAD began 18 scans and 40 guesses with the bonds half made, and refined the lowest, which it also tried at 24 other places. Another learned potential climbed from 32 copies of the lowest tops. DFT tried 3 of the lowest paths, and a lower one may exist. Moves between sites and conformers are taken to be faster than the step. One calculator jumped between all these structures, which is the likely cause of any warning on its trajectory's energy.", "known_errors": ["Against 15 barriers of small molecules on Ru, Rh, Ir and NiAl, derived from measurements (three are those of functionals that match molecular beams, one of them RPBE), the mean absolute error was 0.41 eV (46% of the mean size) in rev-vdW-DF2, 0.50 (55%) in r²SCAN+rVV10, 0.35 (39%) in optB88-vdW and 0.16 (18%) in RPBE. On average rev-vdW-DF2 put the 7 from the gas 0.56 eV (77%) too low, the 5 splittings on the surface 0.29 eV (31%) too low and the 3 recombinations 0.28 eV (22%) too high. In rev-vdW-DF2, 29 differences between them of over 0.2 eV (0.87 on average) were 58% off, and 86% had the right sign. So rev-vdW-DF2 missed our pass mark (0.2 eV and 25%, with differences under 50% off and 85% right in sign). RPBE met it. Trends between faces are barely tested. No measured case had a halogen, a precursor or a large ligand, or was on Mo or a silicide.", "In all 26 whole reactions that were checked against tabulated enthalpies (of metal halides, carbonyls and RuO₄), all four methods put the way from the gaseous precursor to the film too far uphill, by a mean 1.6 to 1.9 eV a molecule (47% to 57% of the mean size). Their spread doesn't show this error, and how it's shared among the steps is unknown.", "A random 162 steps were searched again on PET-MAD alone, about three times as hard and from another seed. In rev-vdW-DF2 its top was over 0.1 eV lower (about 14% of a typical barrier) in 24, and that much higher in 11. Only 10 of the lower ones were converged saddles that lead to the products, and those were at most 0.5 eV lower.", "As a test of the program alone, VASP made r²SCAN+rVV10 single points on the same structures for 1099 steps of smaller fragments without spin. Its barriers differed from our DFT code's by a mean 0.004 eV (0.6% of their mean size), and by at most 0.03."], "outcome": "The top is a saddle that was converged on DFT's forces, with a negative curvature along its mode. DFT relaxations from its two sides gave the structures before and after it. Those could stop at 0.05 eV/Å, so either may be a shelf and no true minimum.", "top_above_the_reactants_eV": {"rev-vdW-DF2": 0.74, "r²SCAN+rVV10": 0.86, "optB88-vdW": 0.75, "RPBE": 0.74, "range": "0.12 eV, 16% of their mean size (0.12 eV without RPBE)"}, "reaction_energy_eV": {"rev-vdW-DF2": 0.13, "r²SCAN+rVV10": 0.14, "optB88-vdW": 0.14, "RPBE": 0.02, "range": "0.12 eV, 112% of their mean size (0.01 eV without RPBE)", "signs": "too near zero to tell"}, "rates": {"about": "By transition-state theory, at kT/h over the highest in free energy of the top and the two sides, with no tunnelling, diffusion or count of equivalent paths. Where two fragments meet, a constant is per site, and is to be multiplied by both coverages. The adsorbate's atoms vibrate harmonically on a rigid slab, with imaginary modes and those under 50 cm⁻¹ raised to that, which understates the entropy of what is loosely bound.", "°C": [200, 300, 400], "forward": {"rev-vdW-DF2_zero_point_change_to_the_top_eV": -0.02, "rev-vdW-DF2_prefactor_over_the_top_at_300_°C_per_s": "3.1e+12", "log10_rate_constant_per_s": {"rev-vdW-DF2": [4.8, 6.1, 7.1], "r²SCAN+rVV10": [3.5, 5.1, 6.2], "optB88-vdW": [4.7, 6.1, 7.1], "RPBE": [4.8, 6.1, 7.1], "range": [1.3, 1.0, 0.9], "range_without_RPBE": [1.3, 1.0, 0.9]}}, "backward": {"rev-vdW-DF2_zero_point_change_to_the_top_eV": -0.02, "rev-vdW-DF2_prefactor_over_the_top_at_300_°C_per_s": "3.9e+12", "log10_rate_constant_per_s": {"rev-vdW-DF2": [6.2, 7.4, 8.1], "r²SCAN+rVV10": [5.1, 6.5, 7.4], "optB88-vdW": [6.3, 7.5, 8.2], "RPBE": [5.0, 6.4, 7.3], "range": [1.3, 1.1, 0.9], "range_without_RPBE": [1.2, 1.0, 0.8]}}}, "in_rev-vdW-DF2": {"apart": {"MoOCl*": "Mo to 2 Mo and 5 Si; O to 1 Si", "MoO*": "Mo to 2 Mo and 5 Si; O to 1 Si", "Cl*": "Cl to 1 Si"}, "along_the_path": {"before": {"eV_against_the_top_on_the_structures_mesh": -0.71, "parting_Mo1–Cl2_Å": 2.31, "bonded": "Mo to 2 Mo and 5 Si; O to 1 Si"}, "top": {"eV_against_the_top_on_the_structures_mesh": 0.0, "parting_Mo1–Cl2_Å": 3.03, "bonded": "Mo to 2 Mo and 5 Si; Cl to 1 Si; O to 1 Si"}, "after": {"eV_against_the_top_on_the_structures_mesh": -0.55, "parting_Mo1–Cl2_Å": 4.6, "bonded": "Mo to 2 Mo and 5 Si; Cl to 1 Si; O to 1 Si"}}, "at_the_top": {"bonds_to_the_slab_Å": {"Mo1–Si(s)": [2.51, 2.52, 2.54, 2.66, 2.85], "Mo1–Mo(s)": [3.18, 3.22], "Cl2–Si(s)": [2.37], "O3–Si(s)": [1.69]}, "own_bonds_Å": {"Mo1–O3": 1.95}, "bader_charge_e": -1.27, "bader_charges_e": {"Mo1": 0.69, "Cl2": -0.64, "O3": -1.32}, "work_function_eV": {"clean": 4.58, "with_it": 4.87}, "d_band_centre_of_the_bonded_atoms_when_clean_eV": -0.28, "largest_move_of_a_slab_atom_Å": 0.18, "wavenumbers_cm-1": "127i 80 109 158 177 203 216 491 566", "structure_Å": "Mo1 0.00 0.00 0.78; Cl2 0.53 2.64 2.18; O3 0.65 -1.70 1.49; Si(s) -0.02 -0.10 -1.76; Mo(s) -0.81 2.34 -1.22; Mo(s) 2.41 -0.86 -1.18; Si(s) -1.63 -1.69 -0.48; Si(s) 1.58 1.49 -0.47; Si(s) -2.30 0.73 0.07; Si(s) 0.99 -2.59 0.10; Si(s) 0.93 3.77 0.14"}}, "run_times": ["a search for a fragment's poses with the learned potential PET-MAD (87 atoms): 433 s on 16 vCPUs (AMD EPYC).", "a search for a step's saddles with the learned potential PET-MAD (87 atoms): 1,558 s on 16 vCPUs (AMD EPYC).", "rev-vdW-DF2 search for a saddle and its ends in our DFT code, with the learned potential PET-MAD choosing the steps, 2 runs (87 atoms): 566 to 586 s each on 16 vCPUs (AMD EPYC).", "rev-vdW-DF2 relaxation of a slab in our DFT code (84 atoms): 23 s on 16 vCPUs (AMD EPYC).", "rev-vdW-DF2 single point on a slab in our DFT code, with a search for lower electronic states, 3 runs (84 to 87 atoms): 16 to 317 s each on 16 vCPUs (AMD EPYC).", "r²SCAN+rVV10 single point on a slab in our DFT code, with a search for lower electronic states, 2 runs (84 to 87 atoms): 92 to 153 s each on 16 vCPUs (AMD EPYC).", "optB88-vdW single point on a slab in our DFT code, with a search for lower electronic states, 2 runs (84 to 87 atoms): 29 to 54 s each on 16 vCPUs (AMD EPYC).", "RPBE single point on a slab in our DFT code, with a search for lower electronic states, 2 runs (84 to 87 atoms): 41 to 42 s each on 16 vCPUs (AMD EPYC).", "searches for saddles and their ends with a learned potential, and not DFT (87 atoms): 26 s on one shared H100.", "rev-vdW-DF2 force constants of an adsorbate by finite differences in our DFT code (87 atoms): 303 s on 16 vCPUs (AMD EPYC)."]}